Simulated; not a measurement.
{"formula": "LaAgAl", "space_group": "Pnma", "property": "vacancy", "of": {"defect": "La vacancy", "charge": 0}, "method": {"name": "r²SCAN supercell, relaxed in a fixed cell", "program": "dft", "known_error": "In 25 pure metals the vacancy's energy was 0.3 eV from the measured one on average and up to 1.1 eV off; no alloy or metallic compound was checked, and of magnetic compounds only two oxides, whose O vacancies were 0.3 and 0.9 eV too high."}, "notes": ["It is in a supercell of 48 atoms that repeats every 10.9 Å.", "In the compound the chemical potential of La is at most its element's, and wherever it is lower, the vacancy costs less by as much."], "caution": "The crystal's structure or ground state is in some doubt; see the notes after the results.", "structure": {"cell": {"a": 7.851, "b": 4.798, "c": 7.585}, "sites": [["La", "4c", 0.0141, 0.25, 0.1895], ["Ag", "4c", 0.3202, 0.25, 0.915], ["Al", "4c", 0.182, 0.25, 0.591]], "relaxed_in": "r²SCAN", "starting_structure": "a calculated one from the Alexandria database"}, "values": {"formation_energy_with_its_atom_put_in_its_element_eV": 2.68, "the_same_with_no_atom_moved_eV": 2.95, "element_as": "double hcp La (space group P6_3/mmc)", "change_of_net_moment_muB": 0.0}, "ground_state": {"method": "r²SCAN", "program": "dft", "energy_above_hull_meV_per_atom": 38, "magnetic_order": "none"}, "notes_on_the_results": {"notes": ["Relaxing moves the nearest atoms: 6 Ag by between 0.08 Å inwards and 0.11 Å outwards; 6 Al by between 0.27 Å inwards and 0.15 Å outwards; 2 La by 0.24 Å inwards.", "A learned potential (PET-OMat) gave DFT its first guess, and found no other low minimum by pushing the atoms around this vacancy.", "The remaining notes are on the crystal's structure and ground state.", "The crystal lies 38 meV per atom above another structure of this formula, one built by analogy with a form of LaAuAl, in space group Imm2."]}, "run_times": {"this_property": ["The learned potential PET-OMat, relaxations of a supercell with a vacancy (47 atoms, 1 defect position): 24 s on 16 vCPUs (Intel Xeon).", "r²SCAN relaxation in a fixed cell, 2 runs (16 k-points): 31 s (48 atoms, 4 steps) and 59 s (47 atoms, 5 steps) on 16 vCPUs.", "r²SCAN single point, 5 runs: from 18 s (12 atoms, 512 k-points) to 2.0 min (47 atoms, 128 k-points) on 16 vCPUs, summing to 5.1 min.", "r²SCAN single point (12 atoms, 64 k-points): 21 s on 4 vCPUs (Intel Xeon).", "Together these used 1.9 vCPU-hours.", "Its runs, timed or not, include those on the perfect crystal, but not any shared ones behind its element's energy."]}}